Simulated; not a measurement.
{"formula": "Rh2TiGa", "space_group": "I4/mmm", "property": "electric field gradients and quadrupole couplings", "method": {"name": "r²SCAN", "program": "dft", "known_error": "In our tests on 74 crystals, 83 quadrupole couplings of various elements lay typically 10% from the measured ones, and within 25% four times in five, though small ones can be far off."}, "notes": ["The gradients are for atoms at rest. Vzz is the tensor's principal value of largest size. A coupling is the size of eQVzz/h, for the isotope's tabulated quadrupole moment Q (Stone, IAEA, INDC(NDS)-0833, 2021)."], "caution": "Some of these results are doubtful; see the notes after them.", "values": {"sites": {"Rh": {"Vzz_1e21_V_per_m2": 2.53, "asymmetry": 0.0}, "Ti": {"Vzz_1e21_V_per_m2": -0.56, "asymmetry": 0.0, "isotope": "49Ti", "quadrupole_coupling_size_MHz": 3.36, "highest_NQR_line_MHz": 0.719}, "Ga": {"Vzz_1e21_V_per_m2": -0.29, "asymmetry": 0.0, "Vzz_axis": "along c", "isotope": "69Ga", "quadrupole_coupling_size_MHz": 1.19, "highest_NQR_line_MHz": 0.596}}}, "structure": {"cell": {"a": 4.092, "c": 6.704}, "sites": [["Rh", "4d", 0, 0.5, 0.25], ["Ti", "2a", 0, 0, 0], ["Ga", "2b", 0, 0, 0.5]], "relaxed_in": "r²SCAN", "starting_structure": "a calculated one from the Open Quantum Materials Database"}, "ground_state": {"method": "r²SCAN", "program": "dft", "energy_above_hull_meV_per_atom": 0, "magnetic_order": "none"}, "notes_on_the_results": {"notes": ["By Löwdin's projections, Ga's p orbital along the axis of Vzz holds 0.87 electrons, and the two across it 0.84 each on average. These counts move charge from anions to cations, so they compare only between sites with like neighbours, and to about 0.03 electron. In our tests an imbalance of under 0.2 electron followed the gradient poorly.", "At Rh and Ti, a coarser mesh of k-points may change the gradient by up to a quarter, or by 0.04 × 10²¹ V/m² where it is small."]}, "run_times": {"this_property": ["r²SCAN single point with electric field gradients (4 atoms, 27×27×27 k-mesh): 19 s on 16 vCPUs (AMD EPYC).", "r²SCAN single point with electric field gradients (4 atoms, 6,912 k-points): 26 s on 4 vCPUs (AMD EPYC).", "r²SCAN single point (4 atoms, 3,888 k-points): 23 s on 4 vCPUs (AMD EPYC).", "Together these used 8.3 vCPU-minutes."]}}